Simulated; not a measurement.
{"title": "On bare bixbyite Y₂O₃(111), one Y atom takes 1 CH₃COO", "sort": "removal by an acid", "process": "A model of a step in thermal atomic layer etching. Materials and reagents are varied systematically, so this pair needn't be a known or workable etch.", "surface": "bare bixbyite Y₂O₃(111). The reacting atom is one of the top Y atoms, chosen for its low coordination. It starts with 5 O as neighbours.", "notation": "Each energy is that of its equation's right side less the left, so it's negative where energy is released. What isn't in square brackets is a gas.", "series": [{"series": "On oxides, a metal atom takes 1 CH₃COO", "what_changes": "the surface", "here": "bare bixbyite Y₂O₃(111)"}, {"series": "On the (111) face of a bixbyite oxide, a metal atom takes 1 CH₃COO", "what_changes": "the compound", "here": "Y₂O₃"}, {"series": "On bare bixbyite Y₂O₃(111), one Y atom takes 1 of an anionic ligand", "what_changes": "the ligand", "here": "CH₃COO"}, {"series": "On bare bixbyite Y₂O₃(111), one Y atom takes one CH₃COO after another", "what_changes": "their number", "here": 1}], "method": {"slab": "The slab was cut from the bulk crystal, with 3 trilayers, of which the lowest is held. Its back is bare and relaxed. For this record DFT relaxed all but the 40 held atoms of the slab's 120 (Y₄₈O₇₂), in a periodic cell of 14.97 by 14.97 Å at 120° (1.94 nm²) that is 27.5 Å high.", "dft": "Plane-wave PAW DFT in our DFT code, with a cutoff of 570 eV (around which the plane waves fade out), the Γ point alone, Gaussian smearing of 0.02 eV and a dipole correction. Each gas is one molecule in a box, at the same cutoff. Structures were converged on r²SCAN+rVV10's own forces, to 0.03 eV/Å unless a doubt says otherwise, by our optimiser, in which a learned potential only chooses the next point. Each energy is then a single point with a search for lower electronic states, magnetic ones included. The values in HSE06-D3(BJ), rev-vdW-DF2, RPBE and ωB97M-V are such single points on r²SCAN+rVV10's structures, and not those methods' own minima or saddles. RPBE has no dispersion term, so can put a state that dispersion binds, as it does a large adsorbed molecule, far too high.", "search": "Each changed surface was searched with the potential PET-MAD-S 1.6, learned from r²SCAN without spin, with D3(BJ) added, in 432 relaxations from random starts, short hot dynamics, ligands placed anew, hops of anions and hops of protons. Only forms in which every ligand is whole and bonded to the reacting atom, and no other metal atom has moved by over 1.6 Å, were counted. Those counts include a deeper search, from new starts and with more moves of anions, for the surface with 1 CH₃COO on its Y atom and 1 H on its O atoms. Molecules' shapes and spins were searched with the learned potential OrbMol-v2. DFT relaxed the lowest one or few of each, and its own lowest is given. A lower form may exist."}, "known_errors": ["This sort missed our check against whether acetylacetone etches oxide powders continuously, a little or not at all, which tests only an order. Over 9 cases, the energy of an atom's whole removal from one flat face in r²SCAN+rVV10 put 7 of 20 like pairs (35%) in the measured order, where the mark was 75% and chance gives 50%. So these energies alone don't tell which oxides an acid etches. No other acid was tested. Split afterwards, 4 of 6 pairs of one valence were right, but only 3 of the other 14. The likely reason is that these energies lack the entropy of the gas that is used up, and so favour a metal that takes more ligands.", "A search with twice the effort and another seed led DFT to a form of one of the changed surfaces over 0.1 eV lower in 11 of 46 repeated cases (by up to 1.33 eV). Those repeats were made without any deeper search. On halides, slabs with 1.5 to 2.1 times the atoms changed 12 cases' energies by 0.076 eV on average (2.1% of their mean size), and by at most 0.22. VASP, on the same structures and where it found the same total moments, changed 26 cases' energies by 0.035 eV on average (1.3% of their mean size), and by at most 0.18. A finer k-mesh changed 24 cases' energies by 0.007 eV on average (0.2% of their mean size), and by at most 0.08.", "With two or more ligands on the atom, one search alone can miss a far lower form. ", "Molecules and crystals passed our check of the changes between like cases, against measured or tabulated enthalpies, which include the vibrations that these energies lack. r²SCAN+rVV10's mean errors, with their shares of the enthalpies' mean size, were 0.17 eV (5%) for 19 sublimations of halides, 0.10 eV (9%) for 13 gaseous dimers and adducts, 0.31 eV (33%) for 9 gas reactions that each exchange two to four F for Cl (half of it from InF₃ alone) and 0.33 eV (35%) for 4 reactions that form gaseous acetylacetonates. In the first two groups its values mostly lie above the enthalpies. On r²SCAN+rVV10's structures the four shares were 4, 8, 50 and 52% in HSE06-D3(BJ); 11, 10, 39 and 46% in rev-vdW-DF2; 43, 42, 41 and 53% in RPBE; 4, 5, 35 and 24% in ωB97M-V.", "Energies are electronic ones, extrapolated to no smearing, with no zero-point, thermal or entropy terms and no spin–orbit coupling. They hold for this slab and coverage, and the slab's size wasn't varied for this case.", "These are differences between minima. No barrier was calculated, nor any decomposition of the ligands, and each gas is the one written molecule, though some would condense or form larger ones."], "values": [{"quantity": "energy to take up the last ligand from its acid", "definition": "[the starting surface] + CH₃COOH → [the surface with 1 CH₃COO on its Y atom and 1 H on its O atoms]", "eV": {"r²SCAN+rVV10": -2.82, "HSE06-D3(BJ)": -2.76, "rev-vdW-DF2": -2.55, "RPBE": -1.81, "ωB97M-V": -2.94}, "agreement": "The 4 methods with dispersion agree on the sign, and span 0.39 eV, or 14% of r²SCAN+rVV10's value. RPBE, without dispersion, has the same sign as r²SCAN+rVV10."}], "notes": ["In the search for the surface with 1 CH₃COO on its Y atom and 1 H on its O atoms, the learned potential met a form 0.65 eV below its own lowest, in which a ligand was no longer bonded to the reacting atom, and which DFT didn't calculate. That form was passed over, so the state may be metastable.", "With 1 CH₃COO, 1 of the surface's own O has changed site. That state's energy includes this, on which the methods can differ much."], "states": {"about": "All of these are r²SCAN+rVV10's, unless a key names another method. An atom's number is its place in the cell, and a bonded neighbour is any atom within about 1.3 times the sum of the covalent radii. A slab's gap and edges are those of the whole thin slab at its k-points, surface states and underside included, so they aren't the material's own. The dipole is the whole cell's, and is positive where its positive end is on top. Numbers differ from state to state. Positions are those of the reacting atom, its ligands and their bonded neighbours, or of the atoms around a vacancy, with the vacuum along +z.", "each": [{"state": "the starting surface", "formula": "Y₄₈O₇₂", "bonded_neighbours_Å": {"Y106": "O115 2.18, O80 2.20, O111 2.24, O109 2.24, O88 2.40"}, "bonds_that_tie_it_to_the_surface_Å": {"Y106": [2.18, 2.2, 2.24, 2.24, 2.4]}, "bader_charges_e": {"Y106": 2.19}, "gap_eV": {"r²SCAN+rVV10": 3.51, "HSE06-D3(BJ)": 4.38}, "band_edges_from_the_vacuum_eV": {"r²SCAN+rVV10": {"highest_filled": -5.7, "lowest_empty": -2.19}, "HSE06-D3(BJ)": {"highest_filled": -6.37, "lowest_empty": -1.99}}, "dipole_e_Å": 0.0, "positions_Å": "O80 9.28 3.36 11.06; O88 9.46 0.75 12.39; Y106 9.36 3.00 13.22; O109 7.29 2.23 13.59; O111 9.39 5.20 13.59; O115 11.37 2.33 13.72"}, {"state": "the surface with 1 CH₃COO on its Y atom and 1 H on its O atoms", "formula": "Y₄₈C₂H₄O₇₄", "other_starts_relaxed_by_dft_lie_higher_by_eV": [0.05, 0.05, 0.37], "bonded_neighbours_Å": {"Y106": "O109 2.13, O111 2.23, O80 2.23, O88 2.29, O125 2.47, O122 2.58, C123 2.88", "H121": "O115 0.96"}, "bonds_that_tie_it_to_the_surface_Å": {"Y106": [2.13, 2.23, 2.23, 2.29]}, "ligands'_bonds_to_metal_atoms_Å": ["CH₃COO: O122–Y98 2.42, O122–Y103 2.53, O122–Y106 2.58, O125–Y106 2.47"], "rise_from_its_starting_place_Å": 0.03, "bader_charges_e": {"Y106": 2.2, "O122": -1.36, "O125": -1.27, "sum over the ligands": -0.84}, "gap_eV": {"r²SCAN+rVV10": 3.51, "HSE06-D3(BJ)": 4.38}, "band_edges_from_the_vacuum_eV": {"r²SCAN+rVV10": {"highest_filled": -5.53, "lowest_empty": -2.02}, "HSE06-D3(BJ)": {"highest_filled": -6.2, "lowest_empty": -1.82}}, "dipole_e_Å": 0.17, "positions_Å": "O80 9.26 3.41 11.06; O88 9.58 0.93 12.39; Y98 13.45 3.11 12.92; Y103 11.43 -0.04 13.28; Y106 9.18 3.01 13.26; O109 7.24 2.18 13.54; O111 9.37 5.20 13.57; O115 9.51 -1.13 14.36; H121 9.49 -1.23 15.31; O122 11.51 2.34 14.14; C123 11.11 2.64 15.35; C124 12.18 2.93 16.36; O125 9.90 2.70 15.60; H126 12.98 2.20 16.29; H127 12.61 3.90 16.10; H128 11.76 2.97 17.36"}, {"state": "CH₃COOH", "formula": "C₂H₄O₂", "bonded_neighbours_Å": {"H1": "O2 0.97"}, "bader_charges_e": {"H1": 0.59, "O5": -1.23}}]}, "run_times": ["r²SCAN+rVV10 relaxation in our DFT code, with the learned potential PET-MAD choosing the steps, 6 runs (120 to 128 atoms): 65 to 527 s each on 16 vCPUs (AMD EPYC, Intel Xeon).", "r²SCAN+rVV10 single point in our DFT code, with a search for lower electronic states, 6 runs (120 to 128 atoms): 155 to 410 s each on 16 vCPUs (AMD EPYC, AMD EPYC 9755, Intel Xeon).", "search for low forms with the learned potential PET-MAD and D3(BJ), 4 runs (122 to 128 atoms): 1,667 to 3,117 s each on 16 vCPUs (AMD EPYC).", "search for low forms with the learned potential PET-MAD and D3(BJ) (120 atoms): 2,345 s on 32 vCPUs (AMD EPYC).", "rev-vdW-DF2 single point in our DFT code, with a search for lower electronic states, 2 runs (120 to 128 atoms): 75 to 90 s each on 16 vCPUs (AMD EPYC).", "RPBE single point in our DFT code, with a search for lower electronic states, 2 runs (120 to 128 atoms): 57 to 60 s each on 16 vCPUs (AMD EPYC).", "HSE06-D3(BJ) single point in our DFT code, with a search for lower electronic states (120 atoms): 18 s on one H200.", "ωB97M-V single point in our DFT code, with a search for lower electronic states (120 atoms): 44 s on one H200.", "HSE06-D3(BJ) single point in our DFT code, with a search for lower electronic states (128 atoms): 25 s on one H100.", "ωB97M-V single point in our DFT code, with a search for lower electronic states (128 atoms): 78 s on one H100.", "search for a molecule's low forms with the learned potential OrbMol-v2 (8 atoms): 14 s on 8 vCPUs (Intel Xeon).", "r²SCAN+rVV10 relaxation of a molecule in our DFT code, with the learned potential OrbMol-v2 choosing the steps (8 atoms): 18 s on 16 vCPUs (AMD EPYC).", "r²SCAN+rVV10 single point of a molecule in our DFT code, with a search for lower electronic states (8 atoms): 40 s on 8 vCPUs (AMD EPYC).", "rev-vdW-DF2 single point of a molecule in our DFT code, with a search for lower electronic states (8 atoms): 25 s on 8 vCPUs (AMD EPYC).", "RPBE single point of a molecule in our DFT code, with a search for lower electronic states (8 atoms): 12 s on 8 vCPUs (AMD EPYC).", "HSE06-D3(BJ) single point of a molecule in our DFT code, with a search for lower electronic states (8 atoms): 28 s on 8 vCPUs (AMD EPYC).", "ωB97M-V single point of a molecule in our DFT code, with a search for lower electronic states (8 atoms): 117 s on 8 vCPUs (AMD EPYC)."]}